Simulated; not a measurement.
{"formula": "CaNiRuP2", "space_group": "I-4m2", "property": "orbital make-up of the electronic states", "method": {"name": "r²SCAN, with Löwdin's projections of the states", "program": "our DFT code", "known_error": "In our tests on 61 crystals, our DFT code and VASP agreed within 0.05 eV on a centre and 1 point on a share nine times in ten, but another choice of orbitals often changes a share by 10 to 60% of itself, and typically moves a centre by 0.1 eV, or by 0.3 for an early metal's d and 0.7 for a metal's p."}, "notes": ["Our DFT code projects the states on free atoms' orbitals, made orthogonal by Löwdin's method, and our own script averages over energy, so counts and shares are approximate.", "A shell's centre is the mean energy of the middle 80% of its filled states, over all its element's atoms, and its marks are the means around their 10% and 90% points. Its count includes its share of the bonds, so a formally empty shell has one too.", "Energies are from the Fermi level, and states are counted down to −12 eV, or −17 for P 3p. A shell may have gaps between its marks, so its centre is a mean and needn't be a level. Weight in a distant band can pull a mark far out, and the centre too.", "Densities of states are of both spins, and are converged to about 5%, except beside narrow peaks and in dips. Those at the Fermi level are averaged over about 0.1 eV, so beside a steep edge they take in its tail.", "The rest of the states lies in shells that aren't named, such as most elements' outer s, or in no orbital, as between the atoms. Most metals' empty p shells aren't projected on, so their neighbours' counts and shares take in part of that weight.", "The empty d shell of Ca is projected on for the shares, and not for the counts.", "The d shell of Ca is wide enough to take in part of the neighbours' states, so its weight at the Fermi level can be too high."], "caution": "The crystal's structure or ground state is in some doubt; see the notes after the results.", "structure": {"cell": {"a": 3.914, "c": 9.806}, "sites": [["Ca", "2a", 0, 0, 0], ["Ni", "2c", 0, 0.5, 0.25], ["Ru", "2d", 0, 0.5, 0.75], ["P", "4e", 0, 0, 0.3764]], "relaxed_in": "r²SCAN", "starting_structure": "a calculated one from the Open Quantum Materials Database"}, "values": {"filled_shells": {"Ni 3d": {"electrons_per_atom": 8.9, "centre_eV": -2.7, "lower_mark_eV": -4.6, "upper_mark_eV": -1.3}, "Ru 4d": {"electrons_per_atom": 7.6, "centre_eV": -3.25, "lower_mark_eV": -6.1, "upper_mark_eV": -0.9}, "P 3p": {"electrons_per_atom": 3.8, "centre_eV": -5.08, "lower_mark_eV": -7.3, "upper_mark_eV": -1.8}}, "states_at_the_fermi_level_per_eV_per_atom": 0.32, "mean_states_per_eV_per_atom_in_ranges_from_the_fermi_level": {"−1.5 to 0 eV": 0.51, "−0.3 to 0 eV": 0.42, "0 to 0.3 eV": 0.5, "0 to 1.5 eV": 0.46}, "shares_at_the_fermi_level_percent": {"Ru 4d": 33, "P 3p": 22, "Ni 3d": 20, "Ca 3d": 13, "the rest": 13}, "states_at_the_fermi_level_per_eV_per_atom_of_its_element": {"Ca 3d": 0.2, "Ni 3d": 0.32, "Ru 4d": 0.53, "P 3p": 0.18}}, "ground_state": {"method": "r²SCAN", "program": "our DFT code", "energy_above_hull_meV_per_atom": 86, "magnetic_order": "antiferromagnetic"}, "notes_on_the_results": {"notes": ["Within 1.5 eV of the Fermi level the density of states, per eV and atom and averaged over about 0.1 eV, is highest (0.86) at −1.40 eV. Within 1.5 eV of the Fermi level it is lowest (0.32) at the Fermi level.", "The remaining notes are on the crystal's structure and ground state.", "DFT often gives a metal weak moments that the real one lacks, so this one's may not be real."]}, "run_times": {"this_property": ["Our DFT code, r²SCAN single point with density of states, 2 runs (10 atoms, 324 k-points, 2,023-point k-mesh for the density of states, spin-polarised): 29 to 69 s each on 16 vCPUs.", "Of these, the runs added for the analysis of the shells (methods run: r²SCAN) used 7.7 vCPU-minutes.", "Of these, the runs added for the analysis of the Fermi level (methods run: r²SCAN) used 18 vCPU-minutes.", "A calculation may also rest on runs that weren't added for it."]}}